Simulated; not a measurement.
{"property": "capture of carriers at a defect's level", "host": "α-quartz SiO₂", "formula": "SiO2", "space_group": "P3_221", "defect": "Cd on a site of Si", "symbol": "Cd_Si", "level": "(+1/0)", "series": ["Capture at the levels of Cd_Si in α-quartz SiO₂", "Capture at the (+1/0) level of Cd_Si in α-quartz SiO₂, alone and with a neighbouring defect", "Capture at the (+1/0) level of defects on a site of Si in α-quartz SiO₂", "Capture at the (+1/0) level of Cd on a cation's site, in several hosts"], "method": "Every value is calculated by DFT, and not measured, in our plane-wave PAW DFT code. Each is under its method's name: the screened hybrid HSE06; DD-r²SCAN, which is r²SCAN with a share of 1/ε∞ = 0.417 of unscreened exact exchange; the middle-range hybrid HISS; or plain r²SCAN, whose gap is too narrow. The cell has 144 sites, on r²SCAN's lattice, with one mean-value k-point and smooth cutoffs centred on 510 eV (HSE06 and HISS) and 540 eV (DD-r²SCAN and r²SCAN). Each charge's start came from a search of many sites, shapes and spins in r²SCAN and HSE06. HSE06 relaxed those starts. To find two states that a downhill path joins, one charge's structure is then given the other charge and relaxed. Each method relaxed both states at those spins, and followed each along the line through the minima, with closed shells kept unpolarised. Lower electronic states were searched for at both minima's structures, and not at the other points. The points take a looser SCF tolerance than the default, which moved a test's energy by under 0.2 meV. Where the carrier leaves its orbital on the defect, the difference of the two curves is extended as a straight line. Levels have Kumagai and Oba's correction (Phys. Rev. B 89, 195205), and count from that method's own band edges. The ions beyond the cell are added, as a second vibration that a point charge displaces, to the relaxation energies, Huang–Rhys factors, light, barriers and cross-sections. Cross-sections follow Alkauskas, Yan and Van de Walle (Phys. Rev. B 90, 075202), on each method's anharmonic curves. All take HSE06's electron–phonon coupling with the bands within 26 meV of the edge, uncorrected for the cell's charge, and a point charge's Sommerfeld factor at HSE06's harmonic mean mass. That analysis is by our own code. There is no spin–orbit coupling, dispersion term, vibrational entropy or narrowing of the gap by vibrations.", "lab_check": {"result": "This kind missed most of the marks that were set before it was compared with measurements. Only its levels passed. The figures are HSE06's, mostly for Si, Ge and GaN, and no gate oxide or silicon nitride was checked.", "levels": "Passed in HSE06 and DD-r²SCAN, and missed in the other two. 55 of 57 were found, and missed by 0.13 eV on average (10% of the gap), and by up to 0.67. DD-r²SCAN's missed by 0.13, HISS's by 0.18 and r²SCAN's by 0.28. Differences within a host missed by 0.14 eV, which is 90% of their mean size, though those over 0.2 eV had the right sign in 93% of pairs. The only three in oxides (Ga₂O₃ and ZnO) were all about 0.4 eV too shallow (34 to 71% of their depth). HSE06's gaps of GaN and AlN are 8% too narrow, and the other hybrids' 5 to 16% too wide. Oxides' gaps may be further off.", "relaxation_energies": "Missed. 20 were too large by 0.17 eV on average (53% of the measured mean), as an offset and not a factor, and the other hybrids' were larger still. In GaN about 0.07 eV of that comes from how the measured ones are defined. Changes within a host were good to 28%, and those over 0.1 eV had the right sign in 96% of pairs. Ten phonon energies were 37% too low, largely as they leave out the ions beyond the cell.", "light": "Missed. All 16 energies were too low, by 0.45 eV on average (17%; DD-r²SCAN's missed by 12% and HISS's by 11%) and by up to 1.3 in ZnO, though changes over 0.2 eV within a host all had the right sign. Ten widths in GaN were within 11% on average, but their order was unreliable.", "cross_sections": "Missed badly. 30 of 44 got a value. The 16 that release under three times their relaxation energy were off by a median factor of 10, and by up to 10⁵. The other 14 were off by a median factor of about 6,000, and by up to 10¹⁰ or more, nearly all too low, as were all 7 at attractive centres.", "barriers": "Missed. The cross-sections' own had a value for only 11, which missed by 0.02 eV on average, or as much as their size. Of the 16 classical barriers on the curves, 8 were under 0.1 eV, and the rest were 0.12 to 2.3 eV. So a high barrier or a small cross-section here doesn't show that the real capture is slow."}, "known_error": "A random sample, of 69 levels of 25 defects, was repeated in HSE06 in a cell about twice as large, at one k-point. In gaps over 2 eV the levels moved by 0.3% of the gap on average, the relaxation energies by 1.5% of their mean and the barriers by 5% of theirs. In narrower gaps those were 1.3%, 7% and 27%, the last mostly in a few cases. Cross-sections typically moved under twofold, but at worst by over 10⁵ (in Ge). By the later, fuller set of those repeats, about one in nine distances between the minima, and one in seven Huang–Rhys factors, moved by 10% or more. Searching 26 crossings in all coordinates changed their barriers by about 20% of their mean, and lowered 5 by over 0.1 eV. In a small cell, VASP's HSE06 repeated 172 sums of the two relaxation energies to 0.3% of their mean in the wider gaps, and to 0.5% in the narrower. In one more it ended in another electronic state, and was 55% higher. A barrier that rests on an extended curve is rough. Searching 47 defects again, with three times the random moves, found a state that was over 0.1 eV lower at 5 of their 154 stable charges (3%), all in oxides.", "definitions": "Q is the mass-weighted distance along the straight line from the higher charge's minimum (x = 0) to the lower's (x = 1). A charge's relaxation energy is its energy at the other's structure above its own minimum. Its phonon energy is from the cell's curvature along Q about that minimum, and its Huang–Rhys factor counts the phonons in its relaxation. A barrier on the curves is the least classical energy at which the two states meet, with the carrier at its band's edge. Tunnelling or a crossing off the line can make a real activation energy far lower, and a repulsive centre's field adds to it. Marcus's is (released − λ)²/4λ, for the mean relaxation energy λ, where the two are within twofold. A capture is inverted if it releases more than the final charge's relaxation energy. Light's energies are vertical ones, between the level and that band's edge. They're given where they lie in the gap and both charges keep the carrier on the defect, and don't show that it glows. A width is at half height, for a Gaussian. It takes one vibration along the line for all those in the cell, and so is narrower than they would give wherever soft and stiff ones both take part. A cross-section is for direct capture by many phonons alone, into one final structure, and is the coefficient over √(3kT/m), with the density-of-states mass. It leaves out capture through excited or hydrogen-like states, other vibrations, Auger capture and light, so a real one can be far larger. The carrier is taken to be in its band, though many oxides trap holes by themselves. A host's atom between the sites, with an empty site beside it, has sometimes just swung aside by about 1 Å, with its bonds whole. A small v is a vacancy.", "notes_with_values_in_HSE06_unless_they_name_another_method": ["Some of these results are doubtful; see the notes after them."], "band_gap_eV": {"HSE06": 7.82, "DD-r²SCAN": 10.58, "HISS": 8.97, "r²SCAN": 6.61}, "level_above_valence_band_eV": {"HSE06": 1.38, "DD-r²SCAN": 3.22, "HISS": 2.06, "r²SCAN": 0.63}, "distance_between_the_minima_u½Å": {"HSE06": 4.78, "DD-r²SCAN": 4.41, "HISS": 4.54, "r²SCAN": 3.32}, "longest_move_of_an_atom_Å": {"HSE06": 0.39, "DD-r²SCAN": 0.36, "HISS": 0.37, "r²SCAN": 0.23}, "part_of_each_relaxation_energy_from_ions_beyond_the_cell_eV": 0.33, "states": [{"charge": 1, "net_spin_μB": 1, "structure_in_HSE06": "One O lies between the sites, with 2 Si at 1.63 to 1.66 Å. One O lies between the sites, with 1 O at 1.44 Å, 1 Si at 1.71 Å and 1 Cd at 2.37 Å. One Cd lies between the sites, with 5 O at 2.02 to 2.46 Å. A 2-fold site of O is empty, 1.07 Å from the O, 3.53 Å from the O and 3.91 Å from the Cd. A 4-fold site of Si is empty, 3.10 Å from the O, 1.49 Å from the O and 1.59 Å from the Cd. A 2-fold site of O is empty, 1.63 Å from the O, 1.26 Å from the O and 1.72 Å from the Cd.", "relaxation_is_a_rough_one_from_an_extended_curve_in": "r²SCAN", "relaxation_energy_eV": {"HSE06": 1.14, "DD-r²SCAN": 1.57, "HISS": 1.53, "r²SCAN": 0.76}, "phonon_energy_meV": {"HSE06": 19, "DD-r²SCAN": 22, "HISS": 22, "r²SCAN": 19}, "Huang_Rhys_factor": {"HSE06": 44.0, "DD-r²SCAN": 58.0, "HISS": 59.0, "r²SCAN": 25.0}}, {"charge": 0, "net_spin_μB": 0, "structure_in_HSE06": "One O lies between the sites, with 2 Si at 1.63 to 1.65 Å. One O lies between the sites, with 1 O at 1.44 Å, 1 Si at 1.70 Å and 1 Cd at 2.39 Å. One Cd lies between the sites, with 4 O at 2.04 to 2.39 Å. A 2-fold site of O is empty, 1.05 Å from the O, 3.55 Å from the O and 3.97 Å from the Cd. A 4-fold site of Si is empty, 3.12 Å from the O, 1.52 Å from the O and 1.36 Å from the Cd. A 2-fold site of O is empty, 1.65 Å from the O, 1.29 Å from the O and 1.74 Å from the Cd.", "relaxation_energy_eV": {"HSE06": 1.59, "DD-r²SCAN": 1.72, "HISS": 1.7, "r²SCAN": 0.99}, "phonon_energy_meV": {"HSE06": 24, "DD-r²SCAN": 28, "HISS": 27, "r²SCAN": 22}, "Huang_Rhys_factor": {"HSE06": 55.0, "DD-r²SCAN": 53.0, "HISS": 54.0, "r²SCAN": 32.0}}], "electron_capture": {"reaction": "Cd_Si(+1) + e⁻ → Cd_Si(0)", "centre": "attractive", "energy_released_eV": {"HSE06": 6.44, "DD-r²SCAN": 7.36, "HISS": 6.92, "r²SCAN": 5.97}, "barrier_on_the_curves_eV": {"HSE06": "over 2.5", "DD-r²SCAN": "over 2.5", "HISS": "over 2.5", "r²SCAN": "over 2.5"}, "Marcus's_barrier_eV": {"HSE06": "over 2.5", "DD-r²SCAN": "over 2.5", "HISS": "over 2.5", "r²SCAN": "over 2.5"}, "emitted_light_eV": {"HSE06": 4.85, "DD-r²SCAN": 5.64, "HISS": 5.21, "r²SCAN": 4.98}, "its_width_at_0_K_eV": {"HSE06": 0.61, "DD-r²SCAN": 0.63, "HISS": 0.62, "r²SCAN": 0.57}, "absorbed_light_that_frees_the_carrier_eV": {"HSE06": 7.58, "DD-r²SCAN": 8.93, "HISS": 8.45}, "doubts_on_the_cross_section": "In HSE06 the capture releases over three times its relaxation energy, where one vibration gives far too little, and other routes usually take over. An attractive centre often captures much faster through its hydrogen-like states.", "direct_multiphonon_cross_section_at_300_K_cm²": {"HSE06": "under 1e-24", "DD-r²SCAN": "under 1e-24", "HISS": "under 1e-24", "r²SCAN": "under 1e-24"}, "in_HSE06": {"coupling_eV_per_u½Å": 0.017, "coupling_taken_at": "Cd_Si(0)", "Sommerfeld_factor_at_300_K": 25.0}}, "hole_capture": {"reaction": "Cd_Si(0) + h⁺ → Cd_Si(+1)", "centre": "neutral", "energy_released_eV": {"HSE06": 1.38, "DD-r²SCAN": 3.22, "HISS": 2.06, "r²SCAN": 0.63}, "barrier_rests_on_an_extended_curve_in": "DD-r²SCAN, HISS and r²SCAN", "barrier_on_the_curves_eV": {"HSE06": 0.03, "DD-r²SCAN": 0.56, "HISS": 0.06, "r²SCAN": 0.01}, "Marcus's_barrier_eV": {"HSE06": 0.0, "DD-r²SCAN": 0.38, "HISS": 0.03, "r²SCAN": 0.02}, "emitted_light_eV": {"HSE06": 0.24, "DD-r²SCAN": 1.65, "HISS": 0.53}, "its_width_at_0_K_eV": {"DD-r²SCAN": 0.62}, "absorbed_light_that_frees_the_carrier_eV": {"HSE06": 2.97, "DD-r²SCAN": 4.94, "HISS": 3.76, "r²SCAN": 1.62}, "doubts_on_the_cross_section": "The coupling along the line is very weak, as it is where symmetry forbids it, so other vibrations, or a band just past the edge, may carry the capture.", "direct_multiphonon_cross_section_at_300_K_cm²": {"HSE06": 9.8e-16, "DD-r²SCAN": 3.2e-20, "HISS": 3.3e-16, "r²SCAN": 7.8e-16}, "its_range_among_the_hybrids_in_decades": 4.5, "in_HSE06": {"coupling_eV_per_u½Å": 0.0039, "coupling_taken_at": "Cd_Si(+1)", "Sommerfeld_factor_at_300_K": 1.0, "coefficient_at_300_K_cm³_per_s": 5.6e-09, "cross_section_cm²": {"150 K": 1.3e-15, "450 K": 8.3e-16}, "its_activation_energy_near_300_K_eV": -0.01}}, "agreement_between_methods": {"the_level_lies": {"in the gap's lower half": "HSE06, DD-r²SCAN, HISS and r²SCAN"}, "the_lower_barrier_on_the_curves_is": {"the hole's": "HSE06, DD-r²SCAN, HISS and r²SCAN"}, "the_electron's_capture_is": {"inverted": "HSE06, DD-r²SCAN, HISS and r²SCAN"}, "the_hole's_capture_is": {"inverted": "HSE06, DD-r²SCAN and HISS", "not inverted": "r²SCAN"}, "range_of_λ_among_the_hybrids_as_percent_of_its_mean": 18}, "atoms_in_HSE06": {"orbital_that_takes_the_carrier": "By Löwdin's projections at x = 0.5 and one k-point, which can make like atoms differ, it has 78% on O4 (mostly p) and 7% on O10 (mostly p), and 1% on the half of the atoms that is furthest from the defect.", "bonds_and_near_distances_that_change_most_Å_from_+1_to_0": ["O8–Cd1 2.459 → 2.849", "O4–Cd1 2.334 → 2.050", "Si3–O4 1.670 → 1.559", "O7–Cd1 2.341 → 2.387", "Si3–O10 1.610 → 1.651", "O9–Si3 1.596 → 1.633"], "columns": "atom | place at x = 0, in Å from the defect's middle | move to x = 1, in Å | moments at x = 0 and 1, in μB | Bader charges likewise", "nearest_atoms": ["O1 | -1.16 0.07 0.89 | -0.01 0.02 0.05 | 0.00 0.00 | -0.85 -0.85", "Cd1 | -0.73 0.94 -1.27 | -0.15 -0.34 -0.11 | 0.01 0.00 | 1.41 1.36", "O2 | 1.40 -0.35 0.13 | 0.01 0.00 0.04 | 0.00 0.00 | -1.67 -1.67", "Si1 | 2.95 -0.24 -0.43 | -0.01 0.02 0.01 | 0.00 0.00 | 3.35 3.35", "O3 | -2.23 -0.89 0.78 | -0.01 0.01 0.14 | 0.03 0.00 | -0.77 -0.79", "Si2 | 0.39 -0.42 1.41 | -0.01 0.03 0.02 | 0.00 0.00 | 3.33 3.33", "O4 | -1.45 -1.19 -1.87 | -0.08 -0.07 -0.08 | 0.84 0.00 | -0.87 -1.51", "O5 | 4.04 -0.11 0.72 | 0.01 0.04 -0.01 | 0.00 0.00 | -1.68 -1.68", "O6 | -2.64 1.53 -0.97 | 0.11 0.20 0.02 | 0.00 0.00 | -1.49 -1.50", "O7 | 0.92 0.68 -2.91 | 0.01 -0.03 -0.02 | 0.00 0.00 | -1.64 -1.65", "O8 | 0.91 2.76 -1.51 | 0.00 0.04 -0.05 | 0.00 0.00 | -1.65 -1.68", "O9 | 0.30 -3.01 -1.13 | 0.04 0.02 -0.04 | 0.02 0.00 | -1.66 -1.68", "Si3 | -0.54 -2.50 -2.38 | -0.04 0.08 -0.01 | 0.04 0.00 | 3.33 3.33", "O10 | 0.36 -1.80 -3.52 | 0.11 -0.10 -0.03 | 0.06 0.00 | -1.64 -1.68"]}, "curves_in_HSE06": {"columns": "x | Q in u½Å | the cell's energy in eV above its own minimum, of Cd_Si(+1) | of Cd_Si(0). Brackets mark a point that the curve leaves out, as one charge's electrons are changing their state there or before it, and a dash one that wasn't obtained.", "points": ["-1.41 | -6.74 | 2.644 | 6.897", "-1.08 | -5.16 | 1.433 | 5.041", "-0.74 | -3.53 | 0.625 | 3.524", "-0.37 | -1.79 | 0.151 | 2.258", "0.00 | 0.00 | 0.000 | 1.259", "0.25 | 1.20 | 0.063 | 0.742", "0.50 | 2.39 | 0.247 | 0.349", "0.75 | 3.59 | 0.521 | 0.093", "1.00 | 4.78 | 0.804 | 0.000", "1.31 | 6.28 | 1.210 | 0.169", "1.58 | 7.55 | (1.751) | 0.628", "1.84 | 8.80 | – | 1.429", "2.10 | 10.03 | – | 2.633"]}, "repeats": {"HSE06_in_72_sites_at_one_k_point": {"note": "An atom ended 0.5 Å from its start.", "level_above_valence_band_eV": 1.32, "distance_u½Å": 5.36, "relaxation_energies_eV": [1.11, 1.61], "barriers_eV": {"electron": "over 2.5", "hole": 0.0}}, "HSE06_in_288_sites_at_one_k_point": {"note": "An atom ended 0.7 Å from its start.", "level_above_valence_band_eV": 1.35, "distance_u½Å": 5.71, "relaxation_energies_eV": [1.16, 1.6], "barriers_eV": {"electron": "over 2.5", "hole": 0.02}, "cross_sections_at_300_K_cm²": {"electron": "under 1e-24"}}}, "host_crystal": {"primitive_cell_Å": ["4.9192 0.0000 0.0000", "-2.4596 4.2602 0.0000", "0.0000 0.0000 5.4160"], "supercell_matrix": [[-2, 1, 0], [-2, -3, 0], [2, 1, 2]], "nearest_image_Å": 13, "means_over_directions_in_r²SCAN": {"optical_permittivity": 2.4, "static_permittivity": 4.5, "mean_longitudinal_optical_phonon_meV": 124}, "masses_of_one_band_and_valley_in_HSE06": {"electron": {"density_of_states": 0.49, "harmonic_mean": 0.49}, "hole": {"density_of_states": 4.2, "harmonic_mean": 3.0}}}, "notes_on_the_results": {"notes_with_values_in_HSE06_unless_they_name_another_method": ["In Cd_Si(+1), Cd has left its site.", "The search for starts, in HSE06 or r²SCAN, met a state well under its own lowest Cd_Si(+1), at this charge or another, in which the host had rearranged further or another defect had formed. That state wasn't taken as a start.", "In Cd_Si(0), Cd has left its site.", "In HSE06 the carrier moves to other atoms on the way to the valence band, and the curves follow it. Its first orbital might give a lower barrier.", "A level that involves a strongly relaxed state can depend on the cell. "]}, "run_times": ["HSE06 relaxation and search for lower electronic states in our DFT code, 3 runs (144 atoms): 21 to 32 s each on one H200.", "HSE06 in our DFT code: both charges' relaxations, the points of both curves, and the searches for lower electronic states, 3 runs (72 to 288 atoms): 90 to 403 s each on one H200.", "HSE06 relaxation of the perfect supercell, and band edges in the primitive cell, in our DFT code, 3 runs (72 to 288 atoms): 14 to 18 s each on one H200.", "HSE06 electron–phonon couplings with the band edges in our DFT code, 2 runs (144 to 288 atoms): 107 to 369 s each on one H200.", "DD-r²SCAN in our DFT code: both charges' relaxations, the points of both curves, and the searches for lower electronic states (144 atoms): 215 s on one H200.", "DD-r²SCAN relaxation of the perfect supercell, and band edges in the primitive cell, in our DFT code (144 atoms): 14 s on one H200.", "HISS in our DFT code: both charges' relaxations, the points of both curves, and the searches for lower electronic states (144 atoms): 200 s on one H200.", "HISS relaxation of the perfect supercell, and band edges in the primitive cell, in our DFT code (144 atoms): 24 s on one H200.", "r²SCAN in our DFT code: both charges' relaxations, the points of both curves, and the searches for lower electronic states (144 atoms): 601 s on 32 vCPUs (AMD EPYC).", "r²SCAN relaxation of the perfect supercell, and band edges in the primitive cell, in our DFT code (144 atoms): 10 s on 32 vCPUs (AMD EPYC).", "HSE06 search for the two states' crossing in all coordinates, in our DFT code (144 atoms): 608 s on one H200.", "two points in the RPA on HSE06's orbitals in our DFT code, in the small cell, 2 runs (72 atoms): 109 to 197 s each on one H200."]}